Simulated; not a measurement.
{"formula": "Mg14MnCu", "space_group": "P-6m2", "property": "electric field gradients and quadrupole couplings", "method": {"name": "r²SCAN", "program": "dft", "known_error": "In our tests on 74 crystals, none a known magnet or with a U, 83 quadrupole couplings lay typically 10% from the measured ones, but small ones can be far off, and in four salts with nearly degenerate d orbitals Fe's Mössbauer splittings were mostly 1.6 to 3 times too large."}, "notes": ["The gradients are those of the magnetic state, whose order, uneven filling of the orbitals or slight distortion can give a site a gradient or an asymmetry that the structure's symmetry forbids.", "The remaining notes are on the crystal's structure and ground state.", "r²SCAN can give a metal moments that are too large, or that the real one lacks, and can choose the wrong order."], "caution": "Some of these results are doubtful; see the notes after them.", "values": {"sites": null}, "structure": {"cell": {"a": 6.235, "c": 9.956}, "sites": [["Mg", "2g", 0, 0, 0.2473], ["Mg", "3j", 0.8318, 0.1682, 0], ["Mg", "3k", 0.8348, 0.1652, 0.5], ["Mg", "6n", 0.4943, 0.5057, 0.2543], ["Mn", "1c", "1/3", "2/3", 0], ["Cu", "1d", "1/3", "2/3", 0.5]], "relaxed_in": "r²SCAN", "starting_structure": "a calculated one from the Alexandria database"}, "ground_state": {"method": "r²SCAN", "program": "dft", "energy_above_hull_meV_per_atom": 61, "magnetic_order": "ferromagnetic"}, "notes_on_the_results": {"notes": ["The gradients are for atoms at rest. Vzz is the tensor's principal value of largest size, in 10²¹ V/m², and η its asymmetry. C_Q is the size of eQVzz/h, for ⁶³Cu, which has spin 3/2 and Q = −220 mb (Stone, IAEA, INDC(NDS)-0833, 2021). A site's number counts its element's sites in the structure's order. None is given as a value, since a gradient at Cu didn't settle.", "The gradient at Cu didn't settle, since its Vzz of about +0.08 changes by 0.29 on a coarser mesh of k-points.", "Vzz at other sites: Mg1 −0.08, Mg2 −0.46, Mg3 −0.08, Mg4 −0.24, Mn −0.57. Vzz at Mg3 is unsure, since it changes much with the k-points.", "At another element's site that isn't called unsure, a coarser mesh of k-points may change the gradient by up to a quarter, or by 0.04 × 10²¹ V/m² where it is small."]}, "run_times": {"this_property": ["r²SCAN single point with electric field gradients, 2 runs (16 atoms, spin-polarised): 45 s (700 k-points) and 46 s (320 k-points) on 16 vCPUs."]}}